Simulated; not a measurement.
{"formula": "CoNi14In", "space_group": "Amm2", "property": "band gap", "method": {"name": "HSE06, without phonons or spin–orbit coupling", "program": "dft", "known_error": "In our tests HSE06 closed several narrow gaps, of up to 0.3 eV, and an optical one of 0.75 eV. A zero can also be false where the real crystal has a lower symmetry."}, "notes": ["The remaining notes are on the crystal's structure and ground state.", "r²SCAN puts the magnetic metals Cr, Fe and Co too low in energy beside many of their compounds, so one that has been made can seem unstable, most of all where that element is among its competing phases.", "r²SCAN can give a metal moments that are too large, or that the real one lacks, and can choose the wrong order."], "structure": {"cell": {"a": 8.173, "b": 5.02, "c": 8.662}, "sites": [["Co", "2a", 0, 0, 0], ["Ni", "2b", 0.5, 0, 0.1675], ["Ni", "2b", 0.5, 0, 0.6688], ["Ni", "4c", 0.2487, 0, 0.8357], ["Ni", "4c", 0.2595, 0, 0.332], ["Ni", "4d", 0, 0.2502, 0.2496], ["Ni", "4e", 0.5, 0.2481, 0.9162], ["Ni", "8f", 0.2576, 0.2441, 0.0859], ["In", "2a", 0, 0, 0.4997]], "relaxed_in": "r²SCAN", "starting_structure": "a calculated one from the Alexandria database"}, "values": {"band_gap_eV": 0.0}, "ground_state": {"method": "r²SCAN", "program": "dft", "energy_above_hull_meV_per_atom": 93, "band_gap_eV": 0.0, "magnetic_order": "ferromagnetic"}, "notes_on_the_results": {"notes": ["Neither spin has a gap at the Fermi level in HSE06."]}, "run_times": {"this_property": ["HSE06 single point with band energies (16 atoms, 108 k-points, bands at 11 k-points, spin-polarised): 5.0 min on 16 vCPUs (Intel Xeon).", "HSE06 single point, with its SCF unconverged, 2 runs (16 atoms, 108 k-points, spin-polarised): 5.2 to 5.9 min each on 16 vCPUs (Intel Xeon).", "Together these used 4.3 vCPU-hours."]}}